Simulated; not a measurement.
{"material": "amorphous SiO₂/largely crystalline HfO₂ with an oxide layer of 50% Eu and 50% Nb", "family": "dipole layers between amorphous silica and largely crystalline hafnia", "design": {"dopant": "Eu", "codopant": "Nb", "share": 50}, "added_cations_1e14_per_cm2": {"Eu": 3.63, "Nb": 3.63}, "method": "Learned potentials made this structure. NEP89 quenched the two films, and PET-MAD relaxed them, and then, with every mass set to 25 u, melted the middle of the stack at 5000 K, held it at 3200 K for 4.5 ps, cooled it to 1400 K in 9 ps and then to 100 K, and relaxed it. r²SCAN in VASP at 420 eV (PAW, Γ point, dipole correction) then relaxed it for up to 12 steps, towards 0.12 eV/Å. Atoms tagged 0 stayed where the potentials put them, and those tagged 2 moved as one body. A threshold shift is the vacuum step of a blank, which is the same stack with a layer of HfO₂, less this stack's. The learned potential is poor for open 4f shells, so it melted Y in place of Eu, and only the DFT relaxation tells the two apart. There Eu is trivalent, with its 4f electrons held in the core, so their levels are left out of the gap. Our DFT code has no PAW file of Eu, Gd or Yb with 4f in the core, so VASP calculated these cells. The undoped ones are our DFT code's.", "check_against_measurements": "This method missed its check: for six elements, differences between mean shifts were 0.32 V off, where 0.25 was allowed and predicting no change gives 0.44. That supports a large change's direction, and not its size. The other quantities are unchecked. No measured shift was compared for Eu. No measured shift was compared for Nb.", "limits": "There is no silicon channel, gate metal or fixed charge, and the layer was put at the interface by hand. The potentials have no explicit long-range electrostatics. PET-MAD's energies favour large dipoles more than r²SCAN's do, so it probably exaggerates differences between layers. The slab's free faces can set its gap. The melt's height is fixed by an assumed volume for each oxide, which the added thickness mostly repeats.", "note": "This is one small glass. Its step scatters from glass to glass by 0.6 to 1.2 V, depending on the layer, so only the mean of many is a prediction. A state's shares are of its weight inside VASP's PAW spheres, and another division would give other shares.", "zero_of_the_shifts": "The blank only adds HfO₂ to HfO₂, which should shift nothing, yet its vacuum step lies 0.26 ± 0.05 V from that of the stack with no layer, for an unknown cause. So the zero of these shifts is unsure by about that much, and those from the blank were mostly more negative than the measured ones. This layer's mean shift is negative from the blank and positive from the stack with no layer, so the calculation doesn't show which way it moves a threshold.", "threshold_shift_of_all_cells_V": {"mean": -0.213, "standard_error": 0.067, "cells": 127, "mean_from_the_stack_with_no_layer": 0.052}, "r2SCAN": {"vacuum_step_hafnia_less_silica_eV": -2.876, "slab_gap_eV": 3.732, "highest_filled_state_shares": {"O": 0.95, "Si": 0.0, "Hf": 0.0, "Nb": 0.0, "Eu": 0.05}, "lowest_empty_state_shares": {"O": 0.15, "Si": 0.0, "Hf": 0.84, "Nb": 0.01, "Eu": 0.0}, "threshold_shift_V": 1.283, "largest_force_left_eV_per_angstrom": 0.113, "dopants": {"Eu": {"effective_coordination_number": 5.36, "oxygen_bond_angstrom": 2.302, "share_of_its_oxygens_on_Si": 0.23, "share_of_its_oxygens_on_Hf": 0.5}, "Nb": {"effective_coordination_number": 4.21, "oxygen_bond_angstrom": 1.917, "share_of_its_oxygens_on_Si": 0.05, "share_of_its_oxygens_on_Hf": 0.63}}, "Si_O_Si_bridges": 46, "oxygens_on_one_Si": 4, "O_O_bonds": 0}, "structure_from_the_learned_potentials": {"cell_angstrom": [10.5, 10.5, 30.0], "elements": "O O O Si O Si O Si O O O Si Si O Si O Si O O Si O O O Si Si O O O Si Si O Si O Si O Si O Si O Si O O Si O Si O O O O Si O O O O O O O O O O Si O Si O Si O O O O O Si O O O O O Hf O Hf Hf Hf Hf O O O O Hf O O Hf O O Hf O O Hf O O Hf O O O Hf O O O O Hf O Hf Hf O O O Hf O Hf O Hf O Hf O O Hf O O O O O O O O O O Hf Hf O Hf O Hf O O Hf O Nb O O Nb Eu O O Eu O O O O Nb O Eu O O O O O O O Nb Eu", "tags": "000101100101110000010110110111000110101010011011010010101100001101010001111121112211212122222212221121112121221222111212111222212112112122122112111111111111111111111111", "positions_angstrom": [[5.747, 2.725, 7.803], [1.735, 3.892, 5.834], [0.318, 4.396, 7.981], [6.241, 3.086, 9.299], [6.294, 5.914, 7.663], [4.637, 3.783, 11.719], [1.443, 3.778, 10.168], [0.259, 4.372, 6.353], [9.318, 0.576, 5.573], [8.739, 5.088, 12.803], [5.131, 6.697, 5.567], [9.79, 8.665, 11.45], [0.645, 4.988, 9.439], [0.596, 2.149, 12.141], [8.843, 1.992, 6.233], [10.344, 5.91, 5.95], [7.461, 5.685, 8.765], [9.013, 8.357, 6.212], [1.593, 8.544, 7.937], [6.818, 7.892, 10.807], [6.5, 4.325, 5.612], [5.662, 8.765, 10.034], [9.998, 10.097, 12.246], [5.953, 2.95, 6.214], [1.588, 7.969, 9.439], [6.391, 7.426, 12.32], [3.918, 0.04, 8.799], [9.88, 5.377, 10.397], [9.998, 5.654, 12.028], [4.27, 8.937, 9.187], [9.634, 3.344, 5.743], [9.035, 6.769, 6.414], [1.346, 0.962, 8.605], [1.513, 3.474, 11.768], [3.533, 5.671, 15.278], [6.416, 5.857, 6.034], [0.347, 8.636, 10.215], [2.049, 9.017, 6.454], [6.74, 1.827, 10.174], [10.226, 0.905, 8.636], [7.058, 6.488, 10.071], [4.352, 7.884, 7.906], [3.193, 3.701, 6.562], [1.529, 6.352, 9.358], [5.466, 6.358, 13.238], [0.735, 9.336, 5.597], [3.013, 8.419, 10.095], [4.713, 5.339, 12.219], [9.304, 1.963, 7.802], [6.812, 1.636, 11.806], [8.743, 6.346, 7.987], [9.842, 10.011, 7.909], [0.864, 4.807, 12.475], [4.4, 3.028, 5.649], [8.233, 8.673, 10.929], [3.531, 5.275, 7.043], [4.99, 3.76, 10.12], [3.113, 3.273, 12.078], [7.236, 1.981, 5.898], [2.794, 10.474, 6.562], [9.833, 9.723, 6.309], [7.792, 6.409, 5.459], [9.83, 1.169, 11.747], [7.208, 5.037, 19.387], [3.943, 6.858, 6.67], [9.748, 1.061, 10.142], [7.516, 4.09, 9.082], [10.117, 7.288, 12.264], [2.828, 7.73, 5.856], [3.059, 2.506, 7.684], [2.815, 0.906, 7.914], [6.31, 0.21, 12.276], [9.549, 0.401, 20.129], [10.103, 6.048, 15.428], [9.193, 2.824, 20.923], [2.269, 8.078, 20.865], [0.486, 5.594, 24.11], [4.55, 4.789, 17.5], [5.758, 3.645, 18.766], [0.531, 1.735, 20.378], [2.237, 8.258, 23.006], [7.485, 5.595, 24.11], [6.602, 0.745, 15.379], [3.867, 2.698, 15.497], [7.487, 6.847, 22.527], [4.265, 10.011, 20.018], [9.235, 8.258, 23.009], [5.782, 2.363, 20.649], [7.484, 4.123, 22.723], [5.732, 3.007, 23.013], [0.485, 9.373, 22.723], [9.234, 4.447, 24.538], [7.487, 0.342, 24.116], [7.483, 1.596, 22.535], [4.267, 10.048, 14.968], [0.486, 0.341, 24.117], [5.74, 9.695, 24.538], [2.235, 4.445, 24.54], [9.158, 4.224, 19.331], [10.058, 5.965, 18.596], [7.488, 9.376, 22.719], [3.962, 7.724, 18.733], [7.549, 6.742, 20.432], [9.355, 8.135, 17.14], [5.73, 1.639, 24.489], [5.73, 7.63, 20.819], [2.234, 6.887, 24.478], [0.405, 6.873, 20.396], [5.735, 6.89, 24.48], [3.984, 5.594, 24.109], [9.049, 9.285, 18.914], [3.982, 4.121, 22.72], [9.233, 9.693, 24.541], [9.237, 1.637, 24.489], [2.437, 9.15, 18.891], [9.108, 8.082, 20.822], [4.636, 0.938, 16.318], [2.233, 1.635, 24.491], [5.64, 9.235, 18.73], [5.733, 4.449, 24.535], [3.838, 1.401, 20.356], [1.997, 5.688, 20.102], [1.775, 8.041, 16.922], [2.233, 3.004, 23.015], [0.485, 6.846, 22.525], [3.986, 6.847, 22.525], [2.238, 9.692, 24.536], [6.139, 2.98, 16.8], [9.238, 6.888, 24.482], [5.971, 0.529, 17.848], [2.31, 2.747, 20.898], [0.485, 1.594, 22.533], [4.013, 2.384, 18.634], [8.75, 2.748, 15.857], [9.233, 3.006, 23.014], [3.865, 6.625, 20.428], [3.982, 1.596, 22.533], [5.738, 8.258, 23.006], [4.519, 4.831, 19.969], [3.988, 0.342, 24.116], [3.99, 9.374, 22.722], [7.556, 5.754, 16.593], [7.663, 1.371, 20.412], [0.485, 4.121, 22.723], [0.462, 6.615, 16.917], [9.302, 5.508, 20.86], [5.828, 8.342, 16.802], [7.622, 7.566, 16.517], [8.407, 4.701, 14.824], [0.474, 8.53, 19.135], [1.617, 5.227, 17.142], [2.513, 4.1, 18.722], [6.096, 5.261, 14.355], [4.716, 7.555, 14.019], [7.769, 2.597, 18.753], [5.805, 2.839, 12.407], [4.686, 4.384, 15.666], [0.383, 3.138, 18.952], [6.114, 9.433, 13.922], [7.674, 8.089, 14.788], [1.941, 0.49, 19.684], [3.579, 10.02, 17.444], [7.413, 7.912, 18.73], [7.172, 10.055, 19.903], [8.408, 1.807, 12.26], [8.708, 0.232, 17.508], [7.648, 1.582, 16.723], [3.758, 8.053, 15.947]]}, "structure_after_r2SCAN": {"cell_angstrom": [10.5, 10.5, 30.0], "elements": "O O O Si O Si O Si O O O Si Si O Si O Si O O Si O O O Si Si O O O Si Si O Si O Si O Si O Si O Si O O Si O Si O O O O Si O O O O O O O O O O Si O Si O Si O O O O O Si O O O O O Hf O Hf Hf Hf Hf O O O O Hf O O Hf O O Hf O O Hf O O Hf O O O Hf O O O O Hf O Hf Hf O O O Hf O Hf O Hf O Hf O O Hf O O O O O O O O O O Hf Hf O Hf O Hf O O Hf O Nb O O Nb Eu O O Eu O O O O Nb O Eu O O O O O O O Nb Eu", "tags": "000101100101110000010110110111000110101010011011010010101100001101010001111121112211212122222212221121112121221222111212111222212112112122122112111111111111111111111111", "positions_angstrom": [[5.747, 2.725, 7.803], [1.735, 3.892, 5.834], [0.318, 4.396, 7.981], [6.232, 3.1, 9.29], [6.294, 5.914, 7.663], [4.625, 3.811, 11.698], [1.433, 3.777, 10.175], [0.259, 4.372, 6.353], [9.318, 0.576, 5.573], [8.756, 5.108, 12.852], [5.131, 6.697, 5.567], [9.785, 8.659, 11.461], [0.64, 4.989, 9.438], [0.591, 2.147, 12.145], [8.843, 1.992, 6.233], [10.344, 5.91, 5.95], [7.461, 5.685, 8.765], [9.013, 8.357, 6.212], [1.593, 8.544, 7.937], [6.793, 7.876, 10.833], [6.5, 4.325, 5.612], [5.65, 8.748, 10.047], [9.998, 10.098, 12.25], [5.953, 2.95, 6.214], [1.581, 7.972, 9.439], [6.315, 7.433, 12.352], [3.918, 0.04, 8.799], [9.882, 5.365, 10.421], [10.009, 5.654, 12.047], [4.265, 8.937, 9.182], [9.634, 3.344, 5.743], [9.035, 6.769, 6.414], [1.346, 0.962, 8.605], [1.51, 3.471, 11.768], [3.352, 5.668, 15.295], [6.416, 5.857, 6.034], [0.329, 8.626, 10.218], [2.049, 9.017, 6.454], [6.713, 1.835, 10.167], [10.226, 0.905, 8.636], [7.064, 6.483, 10.087], [4.352, 7.884, 7.906], [3.193, 3.701, 6.562], [1.52, 6.354, 9.369], [5.355, 6.398, 13.263], [0.735, 9.336, 5.597], [3.006, 8.425, 10.097], [4.659, 5.357, 12.231], [9.304, 1.963, 7.802], [6.8, 1.674, 11.794], [8.743, 6.346, 7.987], [9.842, 10.011, 7.909], [0.872, 4.804, 12.496], [4.4, 3.028, 5.649], [8.212, 8.653, 10.994], [3.531, 5.275, 7.043], [4.986, 3.798, 10.105], [3.114, 3.27, 12.068], [7.236, 1.981, 5.898], [2.794, 10.474, 6.562], [9.833, 9.723, 6.309], [7.792, 6.409, 5.459], [9.825, 1.168, 11.742], [6.996, 5.149, 19.583], [3.943, 6.858, 6.67], [9.749, 1.052, 10.144], [7.516, 4.09, 9.082], [10.129, 7.29, 12.288], [2.828, 7.73, 5.856], [3.059, 2.506, 7.684], [2.815, 0.906, 7.914], [6.255, 0.271, 12.29], [9.316, 0.513, 20.319], [9.893, 6.224, 15.605], [8.969, 2.928, 21.103], [2.041, 8.188, 21.048], [0.262, 5.647, 24.279], [4.376, 4.921, 17.6], [5.541, 3.797, 18.904], [0.305, 1.835, 20.539], [2.013, 8.311, 23.174], [7.26, 5.647, 24.279], [6.4, 0.831, 15.499], [3.696, 2.716, 15.646], [7.262, 6.9, 22.696], [4.04, 10.155, 20.17], [9.011, 8.31, 23.177], [5.562, 2.481, 20.856], [7.259, 4.176, 22.891], [5.508, 3.06, 23.181], [0.26, 9.426, 22.892], [9.009, 4.499, 24.706], [7.262, 0.395, 24.285], [7.259, 1.649, 22.704], [4.08, 10.073, 15.086], [0.261, 0.394, 24.286], [5.515, 9.748, 24.707], [2.011, 4.497, 24.709], [8.931, 4.337, 19.522], [9.877, 6.043, 18.779], [7.263, 9.428, 22.888], [3.722, 7.857, 18.923], [7.315, 6.849, 20.611], [9.106, 8.274, 17.344], [5.506, 1.692, 24.658], [5.504, 7.73, 21.021], [2.009, 6.94, 24.647], [0.192, 6.967, 20.567], [5.51, 6.942, 24.649], [3.759, 5.647, 24.277], [8.815, 9.399, 19.128], [3.757, 4.174, 22.889], [9.009, 9.746, 24.71], [9.012, 1.69, 24.658], [2.213, 9.29, 19.015], [8.884, 8.17, 21.003], [4.444, 0.958, 16.418], [2.008, 1.687, 24.66], [5.402, 9.361, 18.893], [5.508, 4.502, 24.703], [3.62, 1.532, 20.528], [1.784, 5.79, 20.336], [1.531, 8.33, 17.068], [2.009, 3.057, 23.184], [0.26, 6.899, 22.694], [3.761, 6.9, 22.694], [2.013, 9.745, 24.704], [5.97, 3.102, 16.968], [9.013, 6.94, 24.651], [5.762, 0.605, 17.964], [2.074, 2.826, 21.085], [0.26, 1.647, 22.702], [3.846, 2.521, 18.831], [8.592, 2.829, 16.0], [9.009, 3.059, 23.183], [3.63, 6.756, 20.604], [3.758, 1.648, 22.702], [5.513, 8.311, 23.175], [4.298, 4.993, 20.07], [3.763, 0.394, 24.285], [3.765, 9.427, 22.891], [7.336, 5.79, 16.791], [7.436, 1.491, 20.585], [0.261, 4.174, 22.892], [0.228, 6.864, 17.101], [9.082, 5.622, 21.03], [5.583, 8.41, 16.988], [7.379, 7.62, 16.705], [8.262, 4.801, 14.896], [0.25, 8.61, 19.303], [1.535, 5.569, 17.288], [2.28, 4.235, 18.836], [5.97, 5.324, 14.419], [4.569, 7.574, 14.045], [7.54, 2.706, 18.937], [5.82, 2.901, 12.391], [4.546, 4.418, 15.759], [0.134, 3.237, 19.127], [5.951, 9.502, 13.971], [7.467, 8.086, 14.937], [1.714, 0.622, 19.811], [3.4, 10.132, 17.608], [7.182, 8.018, 18.927], [6.933, 10.186, 20.065], [8.397, 1.812, 12.242], [8.511, 0.326, 17.721], [7.457, 1.676, 16.879], [3.54, 8.059, 16.032]]}, "run_times": ["melt and quench of 2 cells with the learned potential PET-MAD, 64 runs (168 atoms): 2,501 to 6,194 s each on 4 vCPUs (AMD EPYC, Intel Xeon).", "r²SCAN relaxation in VASP, 128 runs (168 atoms): 1,434 to 18,487 s each on 16 vCPUs (AMD EPYC, Intel Xeon).", "HSE06 single point in VASP, 4 runs (168 atoms): 1,682 to 2,807 s each on 16 vCPUs (AMD EPYC, Intel Xeon)."]}